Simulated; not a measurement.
{"formula": "Rb4CuAgP2", "space_group": "C2/m", "property": "refractive index and optical absorption", "method": {"name": "r²SCAN+rVV10 by independent particles, moved to HSE06's gap, without excitons, local fields, phonons or spin–orbit coupling", "program": "dft", "known_error": "In our tests on 54 crystals with direct gaps over 1.2 eV, it missed the refractive index measured below the gap by 3% on average, while Abbe numbers were about a quarter too high, and absorption near the edge was often only half the measured."}, "notes": ["The onsets share the error of HSE06's gap. In our tests on 80 compounds of Cu or Ag, HSE06 missed the measured gap by 0.35 eV on average, and was usually too narrow.", "The remaining notes are on the crystal's structure and ground state.", "The gap in r²SCAN+rVV10 is typically 20 to 30% too narrow, by our tests."], "caution": "Some of these results are doubtful; see the notes after them.", "values": {"refractive_index_at_long_wavelengths": 2.44, "electronic_permittivity": 5.94, "refractive_index_at_589_nm": 2.87, "refractive_index_at_589_nm_by_polarisation": {"along b": 2.46, "nearly perpendicular to the bc plane": 2.95, "at 3° from c": 3.17}, "birefringence_at_long_wavelengths": 0.358, "birefringence_at_589_nm": 0.704, "abbe_number": null, "onset_of_direct_absorption_at_1_per_μm_eV": 2.24, "onset_above_band_gap_eV": 0.41, "onset_of_direct_absorption_at_10_per_μm_eV": 2.59, "direct_absorption_at_589_nm_per_μm": 0.49, "efficiency_of_an_ideal_solar_cell_0.5_μm_thick_by_direct_absorption_percent": 17.8}, "structure": {"cell": {"a": 7.68, "b": 10.266, "c": 5.963, "beta": 91.67}, "sites": [["Rb", "8j", 0.1414, 0.3307, 0.2506], ["Cu", "2a", 0, 0, 0], ["Ag", "2c", 0, 0, 0.5], ["P", "4i", 0.2332, 0, 0.2317]], "relaxed_in": "r²SCAN+rVV10", "starting_structure": "a calculated one from the Open Quantum Materials Database"}, "ground_state": {"method": "r²SCAN+rVV10", "program": "dft", "energy_above_hull_meV_per_atom": 1, "magnetic_order": "none"}, "notes_on_the_results": {"notes": ["Every transition is moved up by 0.52 eV, which makes the least direct gap 1.83 eV, as in HSE06. That is also its band gap.", "The transition across r²SCAN+rVV10's least direct gap, at Γ, is weak: its Kane energy 2|p|²/m is 0.28 eV, as a mean over polarisations. The first transition at that point whose mean Kane energy is 1 eV or more lies 0.41 eV higher.", "Direct absorption that is under 1 per μm, but can still matter in a thick piece, begins at the least direct gap of 1.83 eV.", "Some polarisation reaches 1 per μm at 1.88 eV, and at 2.37 eV all of them do, a spread of 0.49 eV. The first polarisation lies along b and the last along a, 90° apart. In between, the strongest absorption falls back to 1.4 per μm, at 2.24 eV.", "Up to 9 eV, the mean ε₂, smoothed by 0.1 eV, has peaks of 6.5 at 2.9 eV and 8.7 at 4.0 eV.", "Light of 589 nm lies above the direct gap, so the index there is the real part of a complex one, which we haven't tested and which can change fast with the wavelength. The mean index rises by 0.6382 from 656 to 486 nm, for an Abbe number of 2.9, which doesn't count, since the crystal absorbs at or near those wavelengths.", "Sunlight (AM1.5G) offers 18.7 mA/cm² above the band gap of 1.83 eV, of which a film 500 nm thick on a mirror, with no reflection at its front, absorbs 12.7. With only the radiative loss of a perfect absorber with that gap, a film's efficiency would be 17.8%."]}, "run_times": {"this_property": ["HSE06 single point with band energies (8 atoms, 75 k-points, bands at 5 k-points): 15 s on 16 vCPUs (AMD EPYC).", "r²SCAN+rVV10 single point with independent-particle optics (8 atoms, 72 k-points, 36-point k-mesh for the optics, 84 bands, k·p interpolation between the k-points): 42 s on 4 vCPUs (Intel Xeon).", "r²SCAN+rVV10 single point with independent-particle optics (8 atoms, 72 k-points, 1 k-point for the optics, 14 empty bands): 24 s on 4 vCPUs (Intel Xeon).", "Together these used 8.4 vCPU-minutes."]}}